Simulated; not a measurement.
{"formula": "LaCoN3", "space_group": "P-1", "property": "effective masses", "method": {"name": "r²SCAN without spin–orbit coupling or phonons, as the bare bands' conductivity masses, averaged over each edge's carriers at 300 K", "program": "The DFT code and BoltzTraP2 26.3.1", "known_error": "We have no test on magnets or on bands as narrow as its holes', whose masses depend strongly on the functional, and whose real carriers often hop as small polarons."}, "notes": ["A carrier's mass is the harmonic mean over directions.", "The distance to the next band is the least at one k-point, among the states within 0.1 eV of the edge.", "The moments are held in their order, which a real crystal may have lost at 300 K. Another order, even of nearly the same energy, can halve or double a heavy mass.", "Values are capped at 50 mₑ. A heavier mass is only rough, and the interpolation's noise can make it far too light.", "The remaining notes are on the crystal's structure and ground state.", "r²SCAN can choose the wrong magnetic order, or give one to a crystal that really has none.", "r²SCAN puts the magnetic metals Cr, Fe and Co too low in energy beside many of their compounds, so this crystal's energy above the hull may be too high."], "caution": "Some of these results are doubtful; see the notes after them.", "structure": {"cell": {"a": 4.215, "b": 5.41, "c": 7.011, "alpha": 85.77, "beta": 89.04, "gamma": 75.26}, "sites": [["La", "2i", 0.2048, 0.0866, 0.208], ["Co", "2i", 0.3887, 0.4502, 0.8678], ["N", "2i", 0.1789, 0.2005, 0.5727], ["N", "2i", 0.2523, 0.3267, 0.6866], ["N", "2i", 0.3356, 0.7741, 0.9533]], "relaxed_in": "r²SCAN", "starting_structure": "a calculated one from the Alexandria database"}, "values": {"electron_mass_mₑ": 1.1, "electron_masses_by_direction_mₑ": {"at 12° from [111]": 0.51, "at 15° from [11−1]": 2.1, "at 22° from [1−10]": 4.7}, "electron_density_of_states_mass_mₑ": 2.5, "effective_density_of_conduction_states_at_300_K_per_cm3": 1e+20, "distance_to_the_next_conduction_band_of_its_spin_eV": 0.12, "hole_mass_mₑ": 13, "hole_masses_by_direction_mₑ": {"at 6° from a": 7.9, "at 8° from the normal to the ac plane": 11, "at 6° from the normal to the ab plane": "over 50"}, "hole_density_of_states_mass_mₑ": 14, "effective_density_of_valence_states_at_300_K_per_cm3": 1.3e+21, "distance_to_the_next_valence_band_of_its_spin_eV": 0.03}, "ground_state": {"method": "r²SCAN", "program": "dft", "energy_above_hull_meV_per_atom": 36, "magnetic_order": "antiferromagnetic"}, "notes_on_the_results": {"notes": ["Holes: 7.89 mₑ at 6° from a, 11.4 at 8° from the normal to the ac plane and 81 at 6° from the normal to the ab plane, with a harmonic mean of 13.2. Their density-of-states mass, with all bands and valleys, is 13.7 mₑ. At the edge's own wavevector, the next band of its spin lies 0.22 eV lower. Among the states within 0.1 eV of the edge, that vertical distance falls to about 0.03 eV.", "The gap of these bands, 0.56 eV, is well under HSE06's, 1.65, so their edges may be other states than the real ones, or have other shapes.", "The real crystal may be a metal, without these band edges.", "The magnetic cell is twice as large as the crystal's primitive cell. That folds the bands, so the next band can be the same one, brought from another wavevector.", "The remaining notes are on the crystal's structure and ground state.", "Where a spin is spread over several atoms, as here, the gap in r²SCAN was typically about half of HSE06's in our tests."]}, "run_times": {"this_property": ["r²SCAN single point with band energies, 6 runs (20 atoms, 144 k-points, spin-polarised): from 24 s (bands at 2 k-points) to 83 s (bands at 320 k-points) on 16 vCPUs (AMD EPYC), summing to 5.5 min.", "BoltzTraP2, band interpolation and Boltzmann transport (20 atoms, 12 bands, 612 irreducible k-points): 10 s on 4 vCPUs (AMD EPYC).", "Together these used 89 vCPU-minutes."]}}